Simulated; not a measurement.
{"formula": "RbFe3(SeO4)2(OH)6", "space_group": "R-3m", "property": "dielectric response", "method": {"name": "r²SCAN+U (U = 2.5 eV on Fe) finite displacements for the vibrations and the Born charges, by forces and Berry phases, and HSE06 perturbation theory for the electronic permittivity, at 0 K, in its magnetic order and averaged over that order's domains", "program": "dft", "known_error": "In our tests of this method on magnetic insulators in which HSE06 gave a value, most of them with a U, the electronic permittivity was typically 5% from the measured one (12 crystals, whose mean errors reached 10%), and the static one typically 7% (15, many measured at room temperature, whose mean errors reached 21%), but no tested crystal was molecular or hydrogen-bonded."}, "notes": ["Perturbation theory here doesn't take r²SCAN with spin, so the electronic permittivity is HSE06's, on the same structure.", "Harmonic stretches of bonds to H lie several per cent above the real ones.", "Any group that turns in the real crystal, and would add to the static permittivity, is held here in one orientation.", "The indices and the reflectance, at normal incidence, hold well below the gap and above the vibrations, and the polarisability is by Clausius and Mossotti's relation. A single permittivity is a mean over directions, and the single index and the reflectance follow from the mean electronic permittivity. The principal indices are listed lowest first, and the birefringence is their spread.", "Tensors have x along a and y in the plane of a and b, and a Born tensor is that of the atom at its site's listed position, with a row for each direction of the field. An element's sites are numbered in the structure's order.", "The listed frequencies are harmonic, at Γ and transverse, with each degenerate set given once. Stability away from Γ wasn't calculated.", "The remaining notes are on the crystal's structure and ground state.", "In our tests on oxides, the gap in r²SCAN with a U missed measured ones by 0.5 eV on average, and was about as often too wide as too narrow.", "r²SCAN+U can choose the wrong magnetic order, or give one to a crystal that really has none."], "caution": "The crystal's structure or ground state is in some doubt; see the notes after the results.", "structure": {"cell": {"a": 7.447, "c": 17.937}, "sites": [["Rb", "3a", 0, 0, 0], ["Fe", "9d", 0.5, 0, 0.5], ["H", "18h", 0.1392, 0.8608, 0.55], ["Se", "6c", 0, 0, 0.3089], ["O", "6c", 0, 0, 0.3998], ["O", "18h", 0.1204, 0.8796, 0.7227], ["O", "18h", 0.1265, 0.8735, 0.1408]], "relaxed_in": "r²SCAN+U (U = 2.5 eV on Fe)", "starting_structure": "a measured one from the Crystallography Open Database"}, "values": {"static_permittivity": 7.88, "electronic_permittivity": 3.22, "ionic_permittivity": 4.66, "refractive_index": 1.8, "principal_refractive_indices": [1.747, 1.819, 1.819], "birefringence": 0.072, "reflectance_below_the_gap": 0.081, "electronic_polarisability_Å3_per_formula_unit": 29.2, "static_permittivity_tensor": [[8.34, 0, 0], [0, 8.34, 0], [0, 0, 6.97]], "electronic_permittivity_tensor": [[3.31, 0, 0], [0, 3.31, 0], [0, 0, 3.05]], "born_charges_e": [{"site": "Rb", "mean": 1.31, "tensor": [[1.29, 0, 0], [0, 1.29, 0], [0, 0, 1.35]]}, {"site": "Fe", "mean": 3.79, "tensor": [[3.7, 0, 0], [0, 4.44, 0.58], [0, -0.03, 3.22]]}, {"site": "H", "mean": 0.54, "tensor": [[0.6, -0.16, -0.17], [-0.16, 0.42, 0.1], [-0.35, 0.2, 0.61]]}, {"site": "Se", "mean": 3.63, "tensor": [[3.59, 0, 0], [0, 3.59, 0], [0, 0, 3.71]]}, {"site": "O1", "mean": -1.56, "tensor": [[-1.16, 0, 0], [0, -1.16, 0], [0, 0, -2.35]]}, {"site": "O2", "mean": -1.59, "tensor": [[-1.83, 0.53, -0.73], [0.53, -1.22, 0.42], [-0.49, 0.28, -1.73]]}, {"site": "O3", "mean": -1.75, "tensor": [[-1.65, -0.69, 0.16], [-0.69, -2.45, -0.09], [0.22, -0.13, -1.16]]}], "infrared_active_frequencies_cm-1": [90, 121, 126, 154, 198, 213, 222, 236, 270, 318, 346, 409, 420, 446, 450, 483, 553, 642, 828, 843, 882, 1021, 3574, 3598], "permittivity_that_each_adds": [0.14, 0.15, 0.12, 0.17, 0.5, 0.86, 0.04, 0.09, 0.51, 0.07, 0.18, 0.01, 0.22, 0.25, 0.21, 0.49, 0.2, 0.05, 0.22, 0.02, 0.08, 0.04, 0.02, 0.01], "other_optical_frequencies_cm-1": [105, 115, 121, 168, 179, 196, 215, 271, 307, 366, 405, 417, 417, 463, 502, 555, 563, 754, 846, 849, 886, 965, 1019, 1037, 3574, 3604], "highest_polar_longitudinal_frequency_cm-1": 3618}, "ground_state": {"method": "r²SCAN+U", "program": "dft", "energy_above_hull_meV_per_atom": 0, "magnetic_order": "ferrimagnetic", "kind_of_order_is_decided_in_this_method": false}, "notes_on_the_results": {"notes": ["Of the 4.66 that the ions add to the mean permittivity, 0.86 comes from the vibration at 213 cm⁻¹ (kinetic energy 77% O and 21% Fe), 0.51 from that at 270 cm⁻¹ (50% O and 41% Fe) and 0.50 from that at 198 cm⁻¹ (59% Fe and 39% O). The lowest vibration that adds 0.1 or more is at 90 cm⁻¹ (68% Rb, 15% Fe and 13% O), and adds 0.14. The polar vibrations' mean frequency, weighted by what each adds and taken over inverse squares, is 225 cm⁻¹.", "The lowest optical vibration's kinetic energy is 68% Rb, 15% Fe and 13% O, and the highest one's 94% H.", "The structure's symmetry forbids piezoelectricity.", "For comparison, the crystal was relaxed again and calculated wholly in PBEsol, with a U of 3.5 eV on Fe. Its volume there is 1.4% smaller. Its gap on the k-mesh is then 1.53 eV. That gives a mean electronic permittivity of 3.99 and a static one of 9.50, with the lowest vibration at 88 cm⁻¹. That relaxation, and any run in PBEsol with phonons or Berry phases, count in this record's times, but not in its values.", "The remaining notes are on the crystal's structure and ground state.", "The magnetic order is undecided, since the lowest states are too close to rank with confidence.", "The gap depends on the order: in r²SCAN+U and on the same k-points, another state, with opposed spins and no net moment, has a gap that is 0.34 eV wider.", "A non-collinear magnetic order, of which none was calculated, is likely to be lower.", "In its magnetic order, a distortion shifts atoms by up to 0.01 Å, which is averaged out in the structure that is given."]}, "run_times": {"this_property": ["r²SCAN+U finite-difference Γ-point phonons with their ground state (26 atoms, 60 k-points, spin-polarised): 11 min on 16 vCPUs (AMD EPYC).", "r²SCAN+U single point with Berry-phase polarisation, 46 runs (26 atoms, 4×4×4 k-mesh, spin-polarised): 14 to 32 s each on 16 vCPUs, summing to 18 min.", "HSE06 single point (26 atoms, 16 k-points, spin-polarised): 28 s on 16 vCPUs (AMD EPYC).", "HSE06 DFPT permittivity and Born charges with their ground state (26 atoms, 16 k-points, further k-points of its own for the field's response, spin-polarised): 4.1 min on 32 vCPUs (AMD EPYC).", "PBEsol+U single point (26 atoms, 3×3×3 k-mesh, spin-polarised): 17 s on 4 vCPUs (AMD EPYC).", "PBEsol+U single point (26 atoms, 5×5×5 k-mesh, spin-polarised): 14 s on 16 vCPUs (AMD EPYC).", "PBEsol+U relaxation (26 atoms, 3×3×3 k-mesh, spin-polarised, 7 steps): 12 s on 16 vCPUs (AMD EPYC).", "PBEsol+U single point with band energies, 2 runs (26 atoms, 5×5×5 k-mesh, spin-polarised): 18 s (bands at 23 k-points) and 34 s (bands at 80 k-points) on 16 vCPUs (AMD EPYC).", "PBEsol+U DFPT Γ-point phonons, permittivity and Born charges with their ground state (26 atoms, 60 k-points, further k-points of its own for the field's response, spin-polarised): 2.9 min on 16 vCPUs (AMD EPYC).", "Together these used 11 vCPU-hours."]}}